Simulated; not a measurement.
{"formula": "Na3Cr3TiS8", "space_group": "R-3m", "property": "band gap", "method": {"name": "HSE06, without phonons or spin–orbit coupling", "program": "dft", "known_error": "In our tests on 44 magnetic insulators of 3d metals, HSE06 missed the measured gap, mostly an edge of absorption, by 0.7 eV on average, and was usually too wide."}, "notes": ["Whether the gap is direct is judged in the zone of the magnetic cell, which is twice as large as the crystal's primitive cell and folds its bands.", "HSE06 can open a false gap in a magnetic chalcogenide, pnictide or intermetallic compound of V, Cr, Fe, Co or Ni that is really a metal, or make a real gap far too wide: in one of our tests three times the measured one.", "The remaining notes are on the crystal's structure and ground state.", "r²SCAN can choose the wrong magnetic order, or give one to a crystal that really has none."], "caution": "The crystal's structure or ground state is in some doubt; see the notes after the results.", "values": {"band_gap_eV": 1.78, "gap_type": "direct", "least_direct_gap_eV": 1.78}, "structure": {"cell": {"a": 7.026, "c": 19.857}, "sites": [["Na", "9d", 0.5, 0, 0.5], ["Cr", "9e", 0.5, 0, 0], ["Ti", "3a", 0, 0, 0], ["S", "6c", 0, 0, 0.2668], ["S", "18h", 0.1652, 0.8348, 0.599]], "relaxed_in": "r²SCAN", "starting_structure": "a calculated one from the Alexandria database"}, "ground_state": {"method": "r²SCAN", "program": "dft", "energy_above_hull_meV_per_atom": 7, "band_gap_eV": 1.11, "magnetic_order": "antiferromagnetic"}, "notes_on_the_results": {"notes": ["The remaining notes are on the crystal's structure and ground state.", "In its magnetic order, a distortion strains the crystal by up to 0.2% and shifts atoms by up to 0.02 Å, which is averaged out in the structure that is given."]}, "run_times": {"this_property": ["HSE06 single point with band energies (30 atoms, 18 k-points, bands at 6 k-points, spin-polarised): 1.9 min on 32 vCPUs (Intel Xeon)."]}}